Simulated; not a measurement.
{"formula": "Cu5Al", "space_group": "P-62m", "property": "Bader charges", "method": {"name": "r²SCAN, with Bader's analysis of the density", "program": "our DFT code", "known_error": "In our tests on over 100 crystals, our DFT code's and VASP's mean charges of an element differed by 0.01 e in the median, and by about 0.3 e at most, in perchlorates, where our DFT code's match a calculation with all the electrons."}, "notes": ["Sites are numbered by element in the order of the structure's list, and are given only where an element's atoms differ by 0.05 e or more.", "A Bader charge is not an oxidation state: in a salt it's usually smaller, and in an alloy it also counts how the atoms share the space.", "Our own script averages the atoms' charges, and gives any maximum of the density on a bond between two like atoms of a non-metal or metalloid to those atoms.", "Electrons between the atoms, as in an electride, count as an atom's unless the density has a maximum there."], "values": {"mean_charges_e": {"Cu": -0.33, "Al": 1.66}, "charges_of_unlike_sites_e": {"Cu1": -0.44, "Cu2": -0.26}, "mean_basin_volumes_Å3": {"Cu": 12.8, "Al": 6.9}}, "structure": {"cell": {"a": 4.433, "c": 4.176}, "sites": [["Cu", "2c", "1/3", "2/3", 0], ["Cu", "3g", 0.3351, 0, 0.5], ["Al", "1a", 0, 0, 0]], "relaxed_in": "r²SCAN", "starting_structure": "a calculated one from the Alexandria database"}, "ground_state": {"method": "r²SCAN", "program": "our DFT code", "energy_above_hull_meV_per_atom": 0, "magnetic_order": "none"}, "run_times": {"this_property": ["Our DFT code, r²SCAN single point with Bader charges (6 atoms, 1,452 k-points): 19 s on 4 vCPUs (AMD EPYC)."]}}